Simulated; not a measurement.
{"formula": "Ag2CdI4", "space_group": "I-42m", "property": "spin–orbit splittings at the band edges", "method": {"name": "r²SCAN with spin–orbit coupling", "program": "dft", "known_error": "In our tests on 11 semiconductors with no atom heavier than tellurium, r²SCAN's split-off energies were typically 5% under the measured ones (in Carrier and Wei, arXiv:cond-mat/0403409), while its gaps are usually too narrow, and its spin splittings have had only one test against measurement (Sakano et al., arXiv:1205.3005)."}, "notes": ["The bands, and so the gap, were made self-consistent with spin–orbit coupling, with no atom moved.", "The remaining notes are on the crystal's structure and ground state.", "r²SCAN+rVV10 puts Cu's and Ag's filled d levels too high, so such a compound's gap is typically 1 to 2 eV too narrow, and can close.", "With spin–orbit coupling a gap in r²SCAN+rVV10 is usually too narrow, so it needn't be nearer the real one than the gap without."], "values": {"r²SCAN_gap_without_the_coupling_eV": 2.21, "r²SCAN_gap_with_the_coupling_eV": 1.97, "valence_top_at": "Γ", "conduction_bottom_at": "Γ", "valence_split_off_energy_eV": 0.7, "valence_spin_splitting_meV": 0, "valence_spin_splitting_coefficient_α_eV_Å": "under 0.05", "conduction_spin_splitting_meV": 0, "conduction_spin_splitting_coefficient_α_eV_Å": "under 0.05"}, "structure": {"cell": {"a": 6.386, "c": 12.574}, "sites": [["Ag", "4d", 0, 0.5, 0.25], ["Cd", "2a", 0, 0, 0], ["I", "8i", 0.2339, 0.2339, 0.384]], "relaxed_in": "r²SCAN+rVV10", "starting_structure": "a calculated one from the Materials Project"}, "ground_state": {"method": "r²SCAN+rVV10", "program": "dft", "energy_above_hull_meV_per_atom": 21, "magnetic_order": "none"}, "notes_on_the_results": {"notes": ["Without the coupling, the valence edge at Γ has three levels within 119 meV. With it, the second pair of levels there lies 65 meV lower than the first, and the third 737 meV lower. That fits one threefold level which the crystal field has split, with a split-off energy of 697 meV, though the levels' orbitals weren't examined.", "Without the coupling, the conduction edge isn't a threefold level that lies clear of the other bands, so it gets no split-off energy.", "Spins at the valence edge: the band's two branches lie within 1 meV of each other. Near Γ they have no splitting that is linear in k, or one with a coefficient under 0.05 eV Å.", "Spins at the conduction edge: the band's two branches lie within 1 meV of each other. Near Γ they have no splitting that is linear in k, or one with a coefficient under 0.05 eV Å. The fit gives about 0.039, which is too small to be resolved here."]}, "run_times": {"this_property": ["r²SCAN single point, 2 runs (7 atoms): 9 s (32 k-points) and 11 s (147 k-points) on 4 vCPUs (AMD EPYC).", "r²SCAN single point with band energies, 2 runs (7 atoms, 32 k-points): 7 s (bands at 3 k-points) and 20 s (bands at 39 k-points) on 4 vCPUs (AMD EPYC).", "r²SCAN+SOC single point with band energies (7 atoms, 32 k-points, with a search for the band edges over many further k-points): 27 s on 16 vCPUs (AMD EPYC).", "Together these used 10 vCPU-minutes."]}}